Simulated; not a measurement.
{"formula": "MgZnSe2", "space_group": "R3m", "property": "point defect", "of": {"defect": "Zn vacancy"}, "method": {"name": "r²SCAN+rVV10 supercell at one k-point, searched from several starting structures in PBEsol, corrected for its size, and set against HSE06's band edges", "program": "VASP 6.6.1, with our DFT code for the band edges and the permittivity, and pydefect 0.10.1 for the correction", "known_error": "This sort of defect wasn't checked systematically, but donors' levels deeper than 0.1 eV were 0.4 eV from measured ones on average, and anion vacancies' 0.6 eV, and localised holes were up to 0.8 eV too deep; formation energies were 0.5 eV off for Schottky and Frenkel pairs, nearly all in halides, and a like calculation of neutral oxygen vacancies was 0.8 eV off."}, "notes": ["Charges from +4 to −2 were calculated, in a supercell of 48 atoms whose images lie 10.8 Å apart. There, at one mean-value k-point, away from Γ, VASP relaxed 43 defect structures with PBEsol, and then, with r²SCAN+rVV10, the best at each charge that the defect held. A relaxation stops, often at its first step in the second functional, once it is predicted to gain under 4 meV more in the first or 8 meV in the second, and that gain is counted. One that runs out of steps may have up to 50 meV left. The size correction (after Kumagai and Oba) uses a static permittivity of 7.7 to 8.2 by axis.", "At a charge of 0 or above, the vacancy's holes can bond the anions around it in many ways. So further starting structures brought those anions together, or moved one towards the empty site. The most promising new structures, if any, were also relaxed in r²SCAN+rVV10, and count where it finds them clearly lower. A still lower one isn't ruled out.", "The remaining notes are on the crystal's structure and ground state.", "The gap in r²SCAN+rVV10 is typically 20 to 30% too narrow, by our tests."], "caution": "Some of these results are doubtful; see the notes after them.", "structure": {"cell": {"a": 4.084, "c": 20.106}, "sites": [["Mg", "3a", 0, 0, 0], ["Zn", "3a", 0, 0, 0.5001], ["Se", "3a", 0, 0, 0.1279], ["Se", "3a", 0, 0, 0.6216]], "relaxed_in": "r²SCAN+rVV10", "starting_structure": "a calculated one from the Alexandria database"}, "values": {"host_band_gap_eV": 2.77, "stable_charges": [2, -1, -2], "transition_levels": [{"charges": "+2/-1", "above_valence_band_eV": null, "below_conduction_band_eV": null}, {"charges": "-1/-2", "above_valence_band_eV": 1.58, "below_conduction_band_eV": 1.18, "kind": "hole localised at the defect"}], "formation_energy_with_fermi_level_at_valence_band_top_eV": {"+2": 1.37, "0": 2.62, "-1": 2.94, "-2": 4.52}, "formation_energy_with_fermi_level_in_mid_gap_eV": 1.56, "growth_for_these_energies": {"favours_the_defect": "most", "chemical_potentials_from_elements_at_0_K_eV": {"Zn": -1.59}, "in_equilibrium_with": ["the phases into which the crystal would decompose, in its place", "solid MgSe from the Materials Project", "solid ZnSe from the Materials Project", "solid MgSe₂ from the Materials Project"]}, "opposite_growth": {"chemical_potentials_from_elements_at_0_K_eV": {"Zn": 0.0}, "in_equilibrium_with": ["the phases into which the crystal would decompose, in its place", "elemental Zn"], "adds_to_formation_energy_eV": 1.59}, "unpaired_electrons": {"+2": 0, "-1": 1, "-2": 0}, "capture_of_a_carrier": {"charge_before": -1, "captures": "electron", "zero_phonon_line_eV": 1.18, "relaxation_energy_eV": 0.43, "mean_phonon_energy_meV": 30, "huang_rhys_factor": 14.4, "classical_barrier_to_nonradiative_capture_eV": 0.33, "emission_peak_if_radiative_eV": 0.75, "emission_width_at_300_K_eV": 0.37}}, "ground_state": {"method": "r²SCAN+rVV10", "program": "our DFT code", "energy_above_hull_meV_per_atom": 32, "magnetic_order": "none"}, "notes_on_the_results": {"notes": ["Aligned by the mean electrostatic potential, HSE06's valence-band top lies 0.33 eV below r²SCAN+rVV10's, and its conduction-band bottom 0.21 eV above r²SCAN+rVV10's, whose gap is 2.22 eV with the supercell's settings. Unless it is said below, a deep level stays put while those edges move, so its depth changes by that edge's shift.", "The level (+2/−1) isn't settled, since if the localised hole comes out too deep, it comes out too near the valence band. The crossing (+2/−2) doesn't depend on that, and lies 0.79 eV above the valence-band top. At the level (−1/−2) the hole is localised on a single Se (one with 3 Mg neighbours). Its energy is taken from the orbital that it empties, in the distorted cell with that orbital filled, since r²SCAN would spread it out, and moves with the valence-band top from r²SCAN to HSE06.", "At a charge of −2, its 4 nearest Se (at first 2.44 to 2.48 Å away) move about 0.05 Å inwards. At a charge of +2, one Se atom nearby moves 3.1 Å, into the empty site, and then has 3 Se at 2.53 to 2.60 Å. At a charge of −1 the defect has the localised hole. 69% of its orbital is on one Se. The Se's 3 bonds to Mg, of 2.46 Å, lengthen by 0.09 Å. The Se moves 0.32 Å relative to those neighbours.", "At a charge of 0 it or the atoms near it can rearrange, but the best such structure that was found misses being stable by 0.20 eV where it comes nearest: its 4 nearest Se (at first 2.44 to 2.48 Å away) move by up to 0.6 Å inwards, and two Se have formed a bond of 2.43 Å.", "These energies put the crystal 32 meV per atom above its competing phases of other formulas, so it is taken as level with them, which narrows the chemical potentials' range or fixes them.", "At a charge of −1 the defect can capture an electron from the conduction-band bottom, which frees 1.18 eV. The atoms then move, by 3.8 amu^½ Å in mass-weighted distance, and give 0.43 eV to phonons, so the emission peaks at 0.75 eV. Of that relaxation, 0.09 eV is the correction for the cell's size, mostly for the ions' polarisation beyond it. The motion and its forces are only those within the cell. By the forces that set off that motion, the phonons' mean energy is 30 meV, and so the Huang–Rhys factor is 14. That makes the band 0.27 eV wide at half its height in the cold, and 0.37 eV at 300 K. The two states' parabolas cross 0.33 eV up, which is the classical barrier to capture without light. Any error in HSE06's gap passes into these energies. Stiff modes rule the phonons' mean energy, so the Huang–Rhys factor is a lower bound. In our tests in GaN, this method's emission peaks were 0.15 to 0.9 eV too low.", "These numbers aren't settled, and are only for information. Counted from the valence-band top, the runs put the level (+2/−1) at 0.52 eV.", "With the Fermi level less than 0.50 eV below the conduction-band bottom its energy is below zero, so it would form until it had pushed the Fermi level back.", "At a charge of +2 it has in effect become Se on Zn's site beside a vacancy of Se. No barrier to that change was calculated, so a plain vacancy may persist, with other levels. Only the nearest neighbours are listed, so longer bonds may be left out. HSE06 often makes so wide a gap too narrow, by a few tenths of an eV or, in the widest, by over 2 eV, so levels may lie further from one edge or both than is given, and one just inside the true gap may be missed. The edges' error also passes into the formation energies of charged states, and of those with a shallow or localised carrier.", "The remaining notes are on the crystal's structure and ground state.", "Another structure of this formula, one from Alexandria in space group Pna2_1, lies 8 meV per atom below the crystal."]}, "run_times": {"this_property": ["Our DFT code, r²SCAN single point, 2 runs (4 atoms): 5 s (108 k-points) and 8 s (500 k-points) on 4 vCPUs (AMD EPYC).", "Our DFT code, r²SCAN single point with band energies, 2 runs (4 atoms, 108 k-points): 4 s (bands at 3 k-points) and 6 s (bands at 68 k-points) on 4 vCPUs (AMD EPYC).", "Our DFT code, HSE06 single point (4 atoms, 108 k-points): 12 s on 16 vCPUs (AMD EPYC).", "Our DFT code, r²SCAN single point with band energies (4 atoms, 196 k-points, bands at 4 k-points): 4 s on 4 vCPUs (AMD EPYC).", "Our DFT code, r²SCAN DFPT Γ-point phonons, permittivity and Born charges with their ground state (4 atoms, 196 k-points, further k-points of its own for the field's response): 30 s on 4 vCPUs (AMD EPYC).", "pydefect, finite-size charge corrections, 52 runs: 2 to 4 s each on 4 vCPUs, summing to 2.1 min.", "Its runs, timed or not, include those on the perfect crystal, and any on an element, but not those behind its hull of competing phases."]}}